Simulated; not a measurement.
{"material": "amorphous ZrO₂", "defect": "Sb in place of Zr", "method": "These results are calculated by density functional theory, in the hybrid HSE06 unless a key names another functional. The film is modelled by 6 periodic cells, with no surface, which were chosen from 12 for a low energy and a wide gap. First the learned potential PET-MAD-S 1.6 quenched them from the melt at about 70 K/ps, with springs to keep hot anions from pairing. r²SCAN then aged each by keeping whichever of over 100 local disturbances lowered it, and r²SCAN+rVV10 relaxed it to zero stress. Plain r²SCAN then relaxed its atoms once more. Each site is a random Zr atom of a cell. The film only relaxes about the defect, and isn't melted or annealed with it, so an impurity that was there during growth may be bonded otherwise. Our plane-wave PAW DFT code relaxed each charge at fixed volume and spin, first in r²SCAN (500 eV) from distorted starts and from the neighbouring charges' structures, and then in HSE06 (450 eV) from the best of those, at Γ. Spin–orbit coupling and zero-point motion are left out. Charged cells have Kumagai and Oba's correction, and vertical levels that of Gake et al., both in our own code, with the film's dielectric constants from perturbation theory in r²SCAN, at Γ in one to three of its cells.", "known_error": "In our tests, mostly on vacancies, H and main-group guests in oxides and nitrides, a site's thermodynamic level in HSE06 moved by 0.05 eV in VASP at the same structures (root mean square), by 0.2 in a cell four times as large, and by 0.2 with 60% more starts, which moved a mean of six sites by 0.1. Most hardly moved, and a few by 1 eV or more. Those starts moved HSE06's vertical levels by 0.4 eV, and formation energies in both HSE06 and r²SCAN by 0.2, apart from two sites in Si₃N₄. Where we compared them, HSE06's gaps of such cells lay from about 1.5 eV under measured ones (SiO₂ and AlN) to about 1 over (Nb₂O₅), so whether a level near an edge is in a real film's gap isn't settled.", "check_against_measurements": "In HSE06, eleven vertical levels in amorphous oxides were 0.9 eV from measured absorption, photoemission and detrapping energies (root mean square), which misses our bar of 0.6, though an absorption also has the attraction that these leave out. The error in a change was 1.2 eV, against 2.1 for predicting none. HSE06's thermodynamic levels in two silicate glasses failed against redox potentials in melts: under 80% of pairs were in order, and changes were worse than predicting none. A melt compensates each charge and these cells don't, and the errors follow the defect's charge, by about 1 eV for each unit.", "definitions": "A level is the Fermi level at which two relaxed charges are equal in energy, whatever barrier lies between them. A vertical level keeps the atoms of its first charge, and has no attraction between electron and hole. Each method's edges are its own highest filled and lowest empty levels of the same cell with nothing added. They can be tail states, and they and the film's own traps can lie on the miscoordinated atoms that a fast quench leaves. U is the level at which a charge gains an electron less that at which it loses one. It is given only at sites where every carrier is on or beside the defect, and the spin on the Sb changes in both steps with no bond between anions made or broken, so its mean needn't be the difference of the mean levels. A carrier counts as spread if under about half of it lies in a sphere of 15 atoms' volume. So small a cell can't hold a shallow, hydrogen-like state. A state with no unpaired electron is spin-restricted. Each method has its own state of each charge, which is the lowest that it found, except that one with a spread carrier has to be 0.7 eV lower to count, and one with a carrier trapped elsewhere 0.5 eV. Charges that weren't tried can be lower, as the film itself can trap further carriers. A bond is any contact within 0.45 Å of the covalent radii's sum that no third atom bridges at over 80°. Formation energies have the Fermi level at the method's own valence edge, and exchange atoms with rhombohedral Sb and ω-Zr. They leave out what the glass itself gained, where undoing the defect shows a gain. If the Sb held all the change, its formal valence would be the charge plus 4. An atom's spin or share is that in its Voronoi cell.", "charges_tried": ["+1", "0", "−1"], "site": "2 of 6", "place_angstrom": [2.51, 9.1, 3.61], "bonds_of_the_Zr_that_was_there_in_r2scan": "O at 2.04, O at 2.06, O at 2.07, O at 2.10, O at 2.16, O at 2.20, O at 2.83 Å", "the_host_cells_atoms_by_number_of_bonds_in_r2scan": {"O": {"2": 3, "3": 43, "4": 26}, "Zr": {"5": 1, "6": 15, "7": 16, "8": 4}}, "structure_before_relaxing_made_from_the_r2scan_host": {"lattice_angstrom": [[10.861, 0.151, -0.11], [0.15, 10.76, 0.045], [-0.113, 0.045, 11.464]], "positions_angstrom": {"O1": [0.73, 4.31, 7.29], "O2": [6.19, 6.11, 2.67], "O3": [8.78, 1.59, 7.95], "O4": [4.35, 8.71, 2.46], "O5": [4.2, 3.57, 3.59], "O6": [9.13, 3.8, 9.23], "O7": [7.6, 9.47, 9.8], "O8": [1.07, 7.69, 3.89], "O9": [5.86, 8.81, 6.15], "O10": [7.68, 1.45, 10.52], "O11": [7.83, 4.8, 4.19], "O12": [6.76, 4.52, 10.33], "O13": [4.13, 9.44, 11.27], "O14": [4.54, 1.29, 11.32], "O15": [1.92, 7.58, 10.97], "O16": [0.41, 2.26, 9.18], "O17": [2.06, 2.89, 0.31], "O18": [6.11, 3.83, 1.19], "O19": [1.89, 5.22, 5.14], "O20": [6.24, 3.5, 5.52], "O21": [0.19, 0.56, 0.43], "O22": [4.6, 7.07, 7.99], "O23": [7.41, 7.14, 4.8], "O24": [0.77, 10.2, 3.79], "O25": [3.66, 10.44, 4.67], "O26": [0.07, 10.2, 6.84], "O27": [3.08, 10.4, 7.68], "O28": [3.69, 4.33, 6.91], "O29": [3.76, 1.9, 5.94], "O30": [10.2, -0.07, 9.42], "O31": [2.92, 2.02, 8.66], "O32": [1.68, 2.32, 4.25], "O33": [6.6, 6.89, 9.81], "O34": [0.8, 1.76, 6.66], "O35": [5.22, 6.02, 5.3], "O36": [10.17, 5.62, 4.28], "O37": [10.24, 1.79, 2.98], "O38": [8.07, 9.63, 7.39], "O39": [2.84, 6.3, 2.16], "O40": [9.06, 10.29, 1.9], "O41": [8.75, 6.04, 10.92], "O42": [6.71, 9.46, 3.83], "O43": [2.85, 5.44, 9.22], "O44": [2.15, 10.86, 10.16], "O45": [7.63, 2.49, 3.04], "O46": [9.8, 7.99, 6.16], "O47": [0.65, 5.04, 10.47], "O48": [8.58, 4.92, 1.79], "O49": [0.96, 8.74, 9.03], "O50": [7.55, 6.92, 7.42], "O51": [1.6, 6.89, 7.17], "O52": [6.26, 4.65, 7.89], "O53": [5.37, 1.07, 2.92], "O54": [9.03, 4.99, 6.86], "O55": [10.57, 6.73, 1.85], "O56": [10.1, 6.87, 8.51], "O57": [10.09, 3.06, 0.39], "O58": [6.09, 0.96, 6.67], "O59": [9.24, 8.35, 3.64], "O60": [0.41, 4.04, 2.4], "O61": [6.71, 10.44, 1.16], "O62": [7.72, 7.58, 1.28], "O63": [10.16, 8.82, 0.2], "O64": [8.83, 10.87, 4.72], "O65": [4.8, 6.33, 11.43], "O66": [9.67, 2.81, 5.3], "O67": [4.3, 3.73, 10.22], "O68": [3.55, 7.81, 4.91], "O69": [1.77, 8.99, 1.58], "O70": [2.76, 0.76, 2.15], "O71": [5.67, 1.89, 8.96], "O72": [5.43, 10.08, 8.53], "Zr73": [6.92, 5.76, 0.53], "Zr74": [5.48, 7.71, 4.08], "Zr75": [2.1, 3.29, 6.04], "Zr76": [3.45, 6.35, 6.39], "Zr77": [9.7, 1.86, 10.3], "Zr78": [2.2, 3.52, 9.95], "Zr79": [5.98, 2.73, 10.94], "Zr80": [10.01, 8.99, 7.95], "Zr81": [4.66, 10.47, 6.44], "Zr82": [8.51, 6.56, 3.11], "Zr83": [-0.11, 6.03, 6.3], "Zr84": [7.44, 0.43, 2.96], "Zr85": [0.94, 1.93, 1.68], "Zr86": [8.24, 5.58, 8.99], "Zr87": [4.92, 5.52, 9.45], "Zr88": [8.14, 9.26, 0.3], "Zr89": [8.09, 9.03, 5.37], "Zr90": [9.41, 3.56, 3.41], "Zr91": [4.7, 10.61, 1.38], "Zr92": [6.38, 8.25, 8.31], "Zr93": [7.22, 0.53, 8.55], "Zr94": [1.25, 6.65, 9.27], "Zr95": [5.25, 2.88, 7.09], "Zr96": [7.05, 5.39, 6.02], "Zr97": [10.63, 8.91, 2.32], "Zr98": [10.33, 5.08, 0.46], "Zr99": [10.6, 0.93, 4.9], "Zr100": [3.9, 0.38, 9.58], "Zr101": [9.94, 3.18, 7.4], "Zr102": [0.9, 9.53, 11.03], "Zr103": [3.56, 7.54, 0.77], "Zr104": [1.12, 0.43, 8.23], "Zr105": [6.09, 3.96, 3.24], "Zr106": [1.28, 5.77, 3.23], "Zr107": [3.61, 1.68, 3.81], "Sb108": [2.51, 9.1, 3.61]}}, "gap_in_hse06_ev": 5.35, "gap_in_r2scan_ev": 4.2, "levels": [{"charges": "+1/0", "above_valence_edge_in_hse06_ev": 3.5, "below_conduction_edge_in_hse06_ev": 1.85, "above_valence_edge_in_r2scan_ev": 2.52}, {"charges": "0/−1", "above_valence_edge_in_hse06_ev": 2.0, "below_conduction_edge_in_hse06_ev": 3.35, "above_valence_edge_in_r2scan_ev": 1.3}, {"charges": "+1/−1", "above_valence_edge_in_hse06_ev": 2.75, "below_conduction_edge_in_hse06_ev": 2.6, "above_valence_edge_in_r2scan_ev": 1.91}], "vertical_levels": [{"from_charge": "+1", "to_charge": "0", "above_valence_edge_in_hse06_ev": 4.89, "below_conduction_edge_in_hse06_ev": 0.46}, {"from_charge": "0", "to_charge": "+1", "above_valence_edge_in_hse06_ev": 0.87, "below_conduction_edge_in_hse06_ev": 4.47}, {"from_charge": "0", "to_charge": "−1", "above_valence_edge_in_hse06_ev": 3.23, "below_conduction_edge_in_hse06_ev": 2.12}, {"from_charge": "−1", "to_charge": "0", "above_valence_edge_in_hse06_ev": 0.94, "below_conduction_edge_in_hse06_ev": 4.4}], "u_by_charge_in_hse06_ev": {"0": -1.5}, "states_in_hse06": [{"charge": "+1", "unpaired_electrons": 0, "lowest_of_the_charges_tried_at_fermi_levels": "below 2.75 eV", "formation_energy_in_r2scan_ev": 5.27, "correction_included_in_hse06_ev": 0.06, "bonds_of_the_added_Sb": "O at 1.95, O at 1.96, O at 1.98, O at 2.01, O at 2.06, O at 2.08 Å", "unpaired_electrons_tried_in_either_method": [0], "starts": {"HSE06": 1, "r²SCAN": 9}, "largest_force_ev_per_angstrom": 0.022, "relaxed_positions_of_atoms_that_moved_over_0.15_angstrom": {"O4": [4.21, 8.68, 2.6], "O5": [4.32, 3.57, 3.48], "O13": [4.12, 9.34, 11.43], "O24": [0.87, 10.14, 3.9], "O32": [1.8, 2.56, 4.23], "O69": [1.81, 9.04, 1.73], "O70": [2.78, 0.93, 2.06], "Zr100": [3.91, 0.51, 9.46]}}, {"charge": "0", "unpaired_electrons": 1, "carriers": "on or beside the defect", "formation_energy_in_r2scan_ev": 7.79, "bonds_of_the_added_Sb": "O at 1.96, O at 2.00, O at 2.00, O at 2.01 Å", "atoms_with_most_spin": [{"atom": "Sb108", "spin": 0.4}, {"atom": "O26", "spin": 0.13, "from_the_added_atom_angstrom": 2.7, "bonds": "Zr at 2.08, Zr at 2.17, Zr at 2.31 Å"}, {"atom": "O68", "spin": 0.1, "from_the_added_atom_angstrom": 2.0, "bonds": "Sb at 2.00, Zr at 2.11, Zr at 2.16 Å"}], "other_minima": [{"uncorrected_energy_over_this_in_hse06_ev": 0.09, "unpaired_electrons": 1}], "unpaired_electrons_tried_in_either_method": [1], "starts": {"HSE06": 2, "r²SCAN": 12}, "largest_force_ev_per_angstrom": 0.02, "relaxed_positions_of_atoms_that_moved_over_0.15_angstrom": {"O4": [4.52, 8.59, 2.4], "O25": [3.48, 10.31, 4.76], "O26": [0.21, 10.13, 6.77], "O39": [2.79, 6.15, 2.1], "O43": [2.87, 5.44, 9.03], "O53": [5.32, 0.87, 3.06], "O68": [3.49, 7.75, 5.11], "O69": [1.72, 8.97, 1.44], "O70": [2.78, 0.91, 2.07], "Zr76": [3.48, 6.23, 6.57], "Zr103": [3.47, 7.55, 0.9], "Sb108": [1.96, 9.03, 5.06]}}, {"charge": "−1", "unpaired_electrons": 0, "carriers": "on or beside the defect", "lowest_of_the_charges_tried_at_fermi_levels": "above 2.75 eV", "formation_energy_in_r2scan_ev": 9.09, "correction_included_in_hse06_ev": 0.06, "bonds_of_the_added_Sb": "O at 2.01, O at 2.07, O at 2.09, O at 2.15 Å", "unpaired_electrons_tried_in_either_method": [0, 2], "starts": {"HSE06": 1, "r²SCAN": 29}, "largest_force_ev_per_angstrom": 0.01, "relaxed_positions_of_atoms_that_moved_over_0.15_angstrom": {"O4": [4.55, 8.58, 2.33], "O5": [4.27, 3.43, 3.59], "O39": [2.76, 6.12, 2.03], "O53": [5.35, 0.92, 2.96], "O69": [1.75, 8.96, 1.42], "O70": [2.79, 0.9, 2.05], "Zr97": [10.8, 8.93, 2.33], "Sb108": [1.96, 9.02, 5.14]}}]}